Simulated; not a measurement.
{"formula": "Hg3Ta2(SO4)F10", "space_group": "Fdd2", "property": "electric field gradients and quadrupole couplings", "method": {"name": "r²SCAN+rVV10", "program": "dft", "known_error": "These runs use's own PAW data, which differ from the ground state's."}, "notes": ["The gradients are for atoms at rest. Vzz is the tensor's principal value of largest size. A coupling is the size of eQVzz/h, for the isotope's tabulated quadrupole moment Q (Stone, IAEA, INDC(NDS)-0833, 2021). A site's number counts its element's sites in the structure's order.", "Spin–orbit coupling is left out, which can move the gradients at and beside Hg and Ta. In our tests it moved some heavy elements' by next to nothing, and Bi's in Bi₂Se₃ by over half.", "The remaining notes are on the crystal's structure and ground state.", "In a wide-gap oxide of Ti, V, Nb, Ta, Mo or W, the gap in r²SCAN+rVV10 is typically 0 to 15% below the measured edge of absorption, by our tests."], "structure": {"cell": {"a": 15.735, "b": 18.003, "c": 8.791}, "sites": [["Hg", "8a", 0, 0, 0], ["Hg", "16b", 0.1142, 0.1003, 0.9604], ["Ta", "16b", 0.0579, 0.3047, 0.7286], ["S", "8a", 0, 0, 0.5848], ["O", "16b", 0.041, 0.4444, 0.1801], ["O", "16b", 0.0628, 0.0365, 0.4807], ["F", "16b", 0.0446, 0.1995, 0.7323], ["F", "16b", 0.0607, 0.1848, 0.2272], ["F", "16b", 0.064, 0.3045, 0.9449], ["F", "16b", 0.0666, 0.3072, 0.5145], ["F", "16b", 0.0748, 0.4088, 0.7337]], "relaxed_in": "r²SCAN+rVV10", "starting_structure": "a calculated one from the Materials Project"}, "values": {"sites": {"Hg1": {"Vzz_1e21_V_per_m2": -68.7, "asymmetry": 0.06, "Vzz_axis": "towards a neighbouring Hg", "isotope": "201Hg", "quadrupole_coupling_size_MHz": 643, "highest_NQR_line_MHz": 322}, "Hg2": {"Vzz_1e21_V_per_m2": -29.5, "asymmetry": 0.12, "Vzz_axis": "towards a neighbouring O", "isotope": "201Hg", "quadrupole_coupling_size_MHz": 276, "highest_NQR_line_MHz": 138}, "Ta": {"Vzz_1e21_V_per_m2": 18.1, "asymmetry": 0.16, "isotope": "181Ta", "quadrupole_coupling_size_MHz": 1390, "highest_NQR_line_MHz": 297}, "S": {"Vzz_1e21_V_per_m2": -2.79, "asymmetry": 0.17, "isotope": "33S", "quadrupole_coupling_size_MHz": 4.69, "highest_NQR_line_MHz": 2.35}, "O1": {"Vzz_1e21_V_per_m2": 14.1, "asymmetry": 0.11, "isotope": "17O", "quadrupole_coupling_size_MHz": 8.75, "highest_NQR_line_MHz": 2.62}, "O2": {"Vzz_1e21_V_per_m2": 14.1, "asymmetry": 0.12, "isotope": "17O", "quadrupole_coupling_size_MHz": 8.71, "highest_NQR_line_MHz": 2.61}, "F1": {"Vzz_1e21_V_per_m2": 3.36, "asymmetry": 0.48}, "F2": {"Vzz_1e21_V_per_m2": 4.37, "asymmetry": 0.2}, "F3": {"Vzz_1e21_V_per_m2": 4.34, "asymmetry": 0.3}, "F4": {"Vzz_1e21_V_per_m2": 3.56, "asymmetry": 0.39}, "F5": {"Vzz_1e21_V_per_m2": 3.34, "asymmetry": 0.59}}}, "ground_state": {"method": "r²SCAN+rVV10", "program": "dft", "energy_above_hull_meV_per_atom": 0, "magnetic_order": "none"}, "notes_on_the_results": {"notes": ["We haven't compared a gradient at Hg1 and Hg2 with measurement, so the known error doesn't cover it."]}, "run_times": {"this_property": ["r²SCAN+rVV10 single point with electric field gradients (40 atoms, 60 k-points): 73 s on 4 vCPUs (Intel Xeon)."]}}